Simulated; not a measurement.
{"subject": "Diffusion of N as an interstitial along the coincidence interface of Si-terminated CoSi2(111) with two sheets of graphene", "series": ["Interstitials diffusing along the coincidence interface of Si-terminated CoSi2(111) with two sheets of graphene, in which the moving element changes", "Diffusion of N as an interstitial along interfaces of CoSi2 (fluorite), in which the liner or cap changes"], "method": "Plane-wave PAW r²SCAN+rVV10, at a cutoff of 510 eV, with no spin–orbit coupling, zero-point energy, tunnelling or entropy. The periodic cell has 192 sites and one defect, 11.3 Å from its images. Its size is fixed, as are the atoms at its second interface, 13.9 Å away through the CoSi2 and 6.7 Å on the other side. The sheets were kept from sliding as a whole. The perfect crystal's cell has 96 sites, and meshes that are about as dense. A learned potential proposed the defect's forms and the hops between them, some of several atoms at once, from 4.5 Å into the CoSi2, where heights are negative, to 1.0 Å beyond the interface. The guest wasn't tried on the sites of the C or inside that, where it may lie lower. An optimiser of ours then relaxed on r²SCAN+rVV10's forces the forms that might be lowest, and the forms and saddles of the lowest routes, aiming at 0.03 eV/Å, on 4 k-points and with a Gaussian smearing of 0.25 eV. Those runs had no spin. Hops in which atoms pass from site to site in a ring round the cell, or that take an antisite about half its width from the rest of the defect, were left out. Each relaxed hop was traced from end to end, in steps that move no atom by more than about 1 Å, so a short one may have no points but its ends and its top. No frequencies were calculated. Each energy is a single point on 27 k-points, with a search for lower electronic states, extrapolated from a smearing of 0.15 eV. There the program solves a few k-points and interpolates to the rest, and the search's trials take a coarser mesh. The other methods are such single points on r²SCAN+rVV10's deciding structures, on 27 k-points, scaled to their own volume of CoSi2: rev-vdW-DF2 (480 eV, lengths × 1.0081) and RPBE+D4 (480 eV, lengths × 0.994). Lengths, charges and moments are r²SCAN+rVV10's. A route is a chain of hops that carries N on without end, at least partly along the named direction, and its migration barrier is its highest point over that defect's lowest form. Each migration barrier counts from the lowest state in its own cell, so where the interface binds the mover it can have a higher one than the crystal and still carry more.", "known_errors": "In random cases without a gap, a second search, twice as hard and on another potential, changed the easiest direction's value by 0.03 eV on average (2% of the mean value), and by over 0.1 eV in 4 of 32, and the other direction's by 0.02 eV on average (1% of the mean value), and by over 0.1 eV in 3 of 32. In tests, mostly of metals' grain boundaries, a new search in a cell of about twice the area changed the easiest direction's value by 0.15 eV on average (8% of the mean value), and by over 0.1 eV in 7 of 12, and the other direction's by 0.13 eV on average (6% of the mean value), and by over 0.1 eV in 3 of 11. One ordered boundary or interface at 0 K isn't a real one, which is more disordered and has many routes. ", "lab_check": "This sort missed its lab check, of activation energies along wires' interfaces. Differences between liners or caps were off by 0.39 eV, or 128% of their measured size. Real liners and caps are often amorphous, and ours are crystals.", "clean_interface": {"method": "r²SCAN+rVV10", "surface_cells_of_wire_and_partner": [3, 7], "angle_between_their_shortest_lattice_vectors_deg": 10.9, "wire_strain_percent": 0, "partner_principal_strains_percent": [0.1, 0.1], "wire_thickness_A": 13.9, "partner_thickness_A": 6.7, "wire_atoms_in_a_full_layer": 27, "wire_atoms_added_at_the_interface": 0, "wires_outer_layers": [{"atoms": 27, "spacing_from_the_partners_first_layer_A": 4.1}], "pairs_across_the_interface": {"Co-C": {"shortest_A": 4.15}, "Si-C": {"shortest_A": 3.4}}, "a_layer_of_the_wire": "It has 3 planes, over which its values are means. The outermost plane is 3.41 Å from the partner's first layer.", "work_of_separation_J_m2": 0.4, "work_of_parting_one_layer_within_the_wire_J_m2": 3.67, "found_by": "learned potentials' searches over translations and the number of the wire's formula units, with the lowest forms relaxed in r²SCAN+rVV10. The orientation and termination were chosen, and the interface was kept sharp."}, "doubts": ["Some of these results are doubtful; see the notes after them."], "at_the_interface": [{"defect": "N as an interstitial", "searched": {"PET-MAD": {"starts": 68, "forms": 23, "paths": 1900}, "r²SCAN+rVV10": {"forms": 20, "paths": 25, "further_tops_looked_at": 140}}, "forms": [{"form": "A", "N": {"height_A": -1.27, "neighbours_A": {"Si": [1.84, 1.84, 1.84]}, "next_atom_beyond_those_A": 2.95, "Voronoi_volume_A3": 13.1, "Bader_charge_e": -2.19}, "atoms_between_sites": ["Co", "N"], "host_atoms_well_off_their_sites": 1, "over_the_lowest_form_eV": {"r²SCAN+rVV10": 0.0}}, {"form": "B", "N": {"height_A": -1.71, "neighbours_A": {"Si": [1.68, 1.81], "Co": [1.89, 1.98]}, "next_atom_beyond_those_A": 2.89, "Voronoi_volume_A3": 12.3, "Bader_charge_e": -2.0}, "over_the_lowest_form_eV": {"r²SCAN+rVV10": 0.36}}, {"form": "C", "N": {"height_A": -1.63, "neighbours_A": {"Si": [1.67, 1.83], "Co": [1.94, 1.95]}, "next_atom_beyond_those_A": 2.87, "Voronoi_volume_A3": 12.1, "Bader_charge_e": -2.03}, "over_the_lowest_form_eV": {"r²SCAN+rVV10": 0.39}}, {"form": "D", "N": {"height_A": -0.92, "neighbours_A": {"Si": [1.79, 1.79], "Co": [1.84]}, "next_atom_beyond_those_A": 2.69, "Voronoi_volume_A3": 13.6, "Bader_charge_e": -1.9}, "over_the_lowest_form_eV": {"r²SCAN+rVV10": 0.92}}, {"form": "E", "N": {"height_A": -0.93, "neighbours_A": {"Si": [1.79, 1.79], "Co": [1.83]}, "next_atom_beyond_those_A": 2.68, "Voronoi_volume_A3": 13.5, "Bader_charge_e": -1.89}, "over_the_lowest_form_eV": {"r²SCAN+rVV10": 0.92}}, {"form": "F", "N": {"height_A": -1.72, "neighbours_A": {"Co": [1.81], "Si": [1.84, 1.87, 1.92]}, "next_atom_beyond_those_A": 3.08, "Voronoi_volume_A3": 12.0, "Bader_charge_e": -2.1}, "atoms_between_sites": ["Co", "N"], "host_atoms_well_off_their_sites": 1, "over_the_lowest_form_eV": {"r²SCAN+rVV10": 0.94}}], "main_hops": [{"hop": 1, "between_forms": ["F", "B"], "atoms_that_move_A": [["N", 1.12], ["Co", 0.8]], "N_at_the_top": {"height_A": -1.43, "neighbours_A": {"Co": [1.8], "Si": [1.82, 1.84, 2.04]}, "next_atom_beyond_those_A": 3.11, "Voronoi_volume_A3": 12.3, "Bader_charge_e": -2.07}, "top_over_its_two_ends_eV": {"r²SCAN+rVV10": [0.17, 0.75]}, "top_over_the_lowest_form_eV": {"r²SCAN+rVV10": 1.11}}, {"hop": 2, "between_forms": ["B", "D"], "atoms_that_move_A": [["N", 1.42]], "N_at_the_top": {"height_A": -1.39, "neighbours_A": {"Si": [1.79, 1.94, 2.11], "Co": [1.82]}, "next_atom_beyond_those_A": 2.76, "Voronoi_volume_A3": 12.8, "Bader_charge_e": -1.93}, "top_over_its_two_ends_eV": {"r²SCAN+rVV10": [0.8, 0.24]}, "top_over_the_lowest_form_eV": {"r²SCAN+rVV10": 1.16}}, {"hop": 3, "between_forms": ["C", "D"], "atoms_that_move_A": [["N", 1.41]], "N_at_the_top": {"height_A": -1.4, "neighbours_A": {"Si": [1.79, 1.93, 2.12], "Co": [1.82]}, "next_atom_beyond_those_A": 2.76, "Voronoi_volume_A3": 12.8, "Bader_charge_e": -1.94}, "top_over_its_two_ends_eV": {"r²SCAN+rVV10": [0.77, 0.24]}, "top_over_the_lowest_form_eV": {"r²SCAN+rVV10": 1.16}}, {"hop": 4, "between_forms": ["C", "E"], "atoms_that_move_A": [["N", 1.41]], "N_at_the_top": {"height_A": -1.4, "neighbours_A": {"Si": [1.79, 1.92, 2.13], "Co": [1.82]}, "next_atom_beyond_those_A": 2.77, "Voronoi_volume_A3": 12.7, "Bader_charge_e": -1.94}, "top_over_its_two_ends_eV": {"r²SCAN+rVV10": [0.77, 0.24]}, "top_over_the_lowest_form_eV": {"r²SCAN+rVV10": 1.16}}], "lowest_route_along_[-101]": {"hops_in_a_repeat": 11, "repeat_A": {"[-101]": 5.63, "[1-21]": 3.25}, "highest_hop": 4, "migration_barrier_eV": {"r²SCAN+rVV10": 1.16, "rev-vdW-DF2": 0.9, "RPBE+D4": 1.61}}, "lowest_route_along_[1-21]": {"hops_in_a_repeat": 11, "repeat_A": {"[-101]": 5.63, "[1-21]": 3.25}, "highest_hop": 4, "migration_barrier_eV": {"r²SCAN+rVV10": 1.16, "rev-vdW-DF2": 0.9, "RPBE+D4": 1.61}}}], "result": {"along [-101]": {"migration_barrier_eV": {"r²SCAN+rVV10": 1.16, "rev-vdW-DF2": 0.9, "RPBE+D4": 1.61}}, "along [1-21]": {"migration_barrier_eV": {"r²SCAN+rVV10": 1.16, "rev-vdW-DF2": 0.9, "RPBE+D4": 1.61}}, "log10_rates": {"about": "The common logarithm of (kT/h) exp(−E/kT), per second, with that migration barrier as E. The prefactor is assumed, and entropies and correlation are left out, so it may be off by a few powers of ten. It's for a defect that is already there.", "at_100_C": {"easiest direction": {"r²SCAN+rVV10": -2.8, "rev-vdW-DF2": 0.7, "RPBE+D4": -8.9, "spread": 9.6}}, "at_400_C": {"easiest direction": {"r²SCAN+rVV10": 4.5, "rev-vdW-DF2": 6.4, "RPBE+D4": 1.1, "spread": 5.3}}}}, "structures": {"of": "N as an interstitial, at the interface, relaxed in r²SCAN+rVV10", "cell_A": [[5.6295, 9.7506, 0.0], [-11.259, 0.0, 0.0], [0.0, 0.0, 20.6422]], "interface_at_z_A": 10.32, "symbols": "Si Si Si Co Co Co Si Si Si C C C C C C C C C C C C C C Si Si Si Co Co Co Si Si Si C C C C C C C C C C C C C C Si Si Si Co Co Co Si Si Si C C C C C C C C C C C C C C Si Si Si Co Co Co Si Si Si Si Si Si Co Co Co Si Si Si Si Si Si Co Co Co Si Si Si C C C C C C C C C C C C C C Si Si Si Co Co Co Si Si Si Si Si Si Co Co Co Si Si Si Si Si Si Co Co Co Si Si Si C C C C C C C C C C C C C C Si Si Si Co Co Co Si Si Si Si Si Si Co Co Co Si Si Si Si Si Si Co Co Co Si Si Si C C C C C C C C C C C C C C N", "lowest_form_A": [[-3.5, 3.55, 18.77], [-5.38, 6.8, 18.77], [-1.63, 6.8, 18.77], [-5.38, 8.97, 19.42], [-1.63, 2.47, 19.42], [-3.5, 5.71, 19.42], [-5.38, 4.63, 20.19], [-1.63, 4.63, 20.19], [-3.5, 7.88, 20.19], [-1.63, 4.63, 15.36], [-1.89, 3.24, 15.36], [-4.04, 5.1, 15.36], [-4.31, 3.7, 15.36], [-3.24, 2.78, 15.37], [-3.5, 7.88, 15.37], [-0.82, 2.31, 15.36], [-1.09, 0.92, 15.36], [-0.02, 6.49, 15.36], [-0.29, 5.1, 15.36], [-4.84, 7.42, 15.37], [-5.11, 6.02, 15.36], [-2.43, 6.95, 15.37], [-2.7, 5.56, 15.36], [2.12, 0.3, 18.77], [0.25, 3.55, 18.77], [4.0, 3.55, 18.77], [0.25, 5.72, 19.42], [4.0, -0.78, 19.42], [2.13, 2.46, 19.42], [0.25, 1.38, 20.19], [4.0, 1.38, 20.19], [2.13, 4.63, 20.19], [4.0, 1.38, 15.36], [3.74, -0.01, 15.36], [1.59, 1.85, 15.36], [1.32, 0.45, 15.36], [2.39, -0.48, 15.37], [2.13, 4.63, 15.37], [4.81, -0.94, 15.36], [4.54, -2.33, 15.36], [5.61, 3.24, 15.36], [5.34, 1.85, 15.36], [0.79, 4.17, 15.37], [0.52, 2.78, 15.36], [3.2, 3.7, 15.37], [2.93, 2.31, 15.36], [2.12, 6.8, 18.77], [0.25, 10.05, 18.77], [4.0, 10.05, 18.77], [0.25, 12.22, 19.42], [4.0, 5.72, 19.42], [2.13, 8.96, 19.42], [0.25, 7.88, 20.19], [4.0, 7.88, 20.19], [2.13, 11.13, 20.19], [4.0, 7.88, 15.36], [3.74, 6.49, 15.36], [1.59, 8.35, 15.36], [1.32, 6.95, 15.36], [2.39, 6.02, 15.37], [2.13, 11.13, 15.37], [4.81, 5.56, 15.36], [4.54, 4.17, 15.36], [5.61, 9.74, 15.36], [5.34, 8.35, 15.36], [0.79, 10.67, 15.37], [0.52, 9.28, 15.36], [3.2, 10.2, 15.37], [2.93, 8.81, 15.36], [-1.63, 2.47, 1.06], [-3.5, 5.71, 1.07], [-5.38, 8.96, 1.06], [-3.5, 7.88, 1.84], [-5.38, 4.63, 1.84], [-1.62, 4.63, 1.86], [-3.51, 3.54, 2.6], [-5.38, 6.8, 2.56], [-1.63, 6.8, 2.58], [-5.39, 4.62, 4.13], [-1.62, 4.62, 4.15], [-3.49, 7.88, 4.12], [-1.63, 6.79, 4.89], [-3.53, 3.55, 4.92], [-5.39, 6.77, 4.86], [-1.71, 2.5, 5.65], [-3.5, 5.7, 5.67], [-5.38, 8.88, 5.57], [-3.48, 3.56, 7.24], [-5.39, 6.72, 7.08], [-1.6, 6.77, 7.19], [-5.39, 11.06, 6.38], [-1.53, 2.37, 7.95], [-3.55, 5.82, 7.99], [-5.39, 4.62, 8.61], [-1.67, 4.61, 8.64], [-3.84, 8.04, 8.65], [-1.7, 4.6, 12.02], [-3.04, 4.14, 12.02], [-4.12, 5.07, 12.02], [-5.46, 4.6, 12.02], [-3.31, 2.74, 12.02], [-4.65, 8.78, 12.07], [-0.9, 2.28, 12.04], [-2.24, 1.82, 12.04], [-0.1, 6.46, 12.03], [-1.44, 5.99, 12.02], [-4.92, 7.39, 12.05], [-0.63, 3.67, 12.03], [-2.51, 6.92, 12.03], [-3.85, 6.46, 12.03], [4.01, -0.78, 1.06], [2.13, 2.47, 1.07], [0.25, 5.71, 1.07], [2.12, 4.63, 1.86], [0.25, 1.38, 1.81], [4.0, 1.38, 1.86], [2.13, 0.29, 2.58], [0.25, 3.54, 2.6], [4.0, 3.54, 2.6], [0.24, 1.38, 4.02], [4.01, 1.37, 4.16], [2.11, 4.62, 4.15], [4.02, 3.55, 4.92], [2.08, 0.32, 4.9], [0.24, 3.48, 4.95], [4.0, -0.8, 5.66], [2.2, 2.5, 5.65], [0.24, 5.7, 5.67], [2.24, 0.3, 7.13], [0.24, 3.64, 7.25], [3.96, 3.56, 7.24], [0.24, 5.73, 7.97], [3.88, -0.84, 8.01], [2.01, 2.36, 7.95], [0.24, 1.0, 8.75], [3.99, 1.39, 8.62], [2.16, 4.61, 8.63], [3.93, 1.35, 12.02], [2.58, 0.89, 12.04], [1.51, 1.82, 12.04], [0.17, 1.35, 12.06], [2.32, -0.51, 12.05], [0.98, 5.53, 12.02], [4.73, -0.97, 12.03], [3.39, -1.44, 12.04], [5.53, 3.21, 12.02], [4.19, 2.74, 12.02], [0.71, 4.14, 12.02], [5.0, 0.42, 12.02], [3.12, 3.67, 12.02], [1.78, 3.21, 12.03], [4.0, 5.71, 1.07], [2.12, 8.96, 1.06], [0.25, 12.21, 1.07], [2.13, 11.13, 1.86], [0.25, 7.88, 1.86], [4.0, 7.88, 1.84], [2.12, 6.8, 2.58], [0.25, 10.05, 2.61], [4.0, 10.04, 2.58], [0.24, 7.87, 4.15], [3.98, 7.87, 4.12], [2.11, 11.12, 4.15], [4.04, 10.06, 4.91], [2.12, 6.79, 4.89], [0.24, 10.03, 4.93], [3.98, 5.7, 5.66], [2.11, 8.94, 5.66], [0.24, 12.2, 5.69], [2.09, 6.77, 7.19], [0.24, 9.99, 7.25], [3.87, 10.06, 7.13], [0.24, 12.21, 7.98], [4.03, 5.81, 7.99], [2.23, 8.91, 8.01], [0.24, 7.92, 8.65], [4.3, 8.03, 8.67], [2.12, 11.14, 8.62], [3.93, 7.85, 12.03], [2.58, 7.39, 12.03], [1.51, 8.32, 12.03], [0.17, 7.85, 12.03], [2.32, 5.99, 12.02], [0.98, 12.03, 12.02], [4.73, 5.53, 12.03], [3.39, 5.07, 12.02], [5.54, 9.71, 12.07], [4.2, 9.24, 12.05], [0.71, 10.64, 12.02], [5.0, 6.92, 12.03], [3.12, 10.17, 12.04], [1.78, 9.71, 12.03], [-5.4, 8.93, 9.05]], "top_of_the_easiest_route_A": [[-3.5, 3.55, 18.77], [-5.38, 6.8, 18.77], [-1.63, 6.8, 18.77], [-5.38, 8.97, 19.42], [-1.63, 2.47, 19.42], [-3.5, 5.71, 19.42], [-5.38, 4.63, 20.19], [-1.63, 4.63, 20.19], [-3.5, 7.88, 20.19], [-1.63, 4.63, 15.36], [-1.89, 3.24, 15.36], [-4.04, 5.1, 15.36], [-4.31, 3.7, 15.36], [-3.24, 2.78, 15.37], [-3.5, 7.88, 15.37], [-0.82, 2.31, 15.36], [-1.09, 0.92, 15.36], [-0.02, 6.49, 15.36], [-0.29, 5.1, 15.36], [-4.84, 7.42, 15.37], [-5.11, 6.02, 15.36], [-2.43, 6.95, 15.37], [-2.7, 5.56, 15.36], [2.12, 0.3, 18.77], [0.25, 3.55, 18.77], [4.0, 3.55, 18.77], [0.25, 5.72, 19.42], [4.0, -0.78, 19.42], [2.13, 2.46, 19.42], [0.25, 1.38, 20.19], [4.0, 1.38, 20.19], [2.13, 4.63, 20.19], [4.0, 1.38, 15.36], [3.74, -0.01, 15.36], [1.59, 1.85, 15.36], [1.32, 0.45, 15.36], [2.39, -0.48, 15.37], [2.13, 4.63, 15.37], [4.81, -0.94, 15.36], [4.54, -2.33, 15.36], [5.61, 3.24, 15.36], [5.34, 1.85, 15.36], [0.79, 4.17, 15.37], [0.52, 2.78, 15.36], [3.2, 3.7, 15.37], [2.93, 2.31, 15.36], [2.12, 6.8, 18.77], [0.25, 10.05, 18.77], [4.0, 10.05, 18.77], [0.25, 12.22, 19.42], [4.0, 5.72, 19.42], [2.13, 8.96, 19.42], [0.25, 7.88, 20.19], [4.0, 7.88, 20.19], [2.13, 11.13, 20.19], [4.0, 7.88, 15.36], [3.74, 6.49, 15.36], [1.59, 8.35, 15.36], [1.32, 6.95, 15.36], [2.39, 6.02, 15.37], [2.13, 11.13, 15.37], [4.81, 5.56, 15.36], [4.54, 4.17, 15.36], [5.61, 9.74, 15.36], [5.34, 8.35, 15.36], [0.79, 10.67, 15.37], [0.52, 9.28, 15.36], [3.2, 10.2, 15.37], [2.93, 8.81, 15.36], [-1.62, 2.46, 1.07], [-3.5, 5.72, 1.07], [-5.38, 8.97, 1.06], [-3.5, 7.89, 1.85], [-5.38, 4.63, 1.84], [-1.63, 4.63, 1.84], [-3.5, 3.55, 2.58], [-5.38, 6.8, 2.56], [-1.63, 6.8, 2.58], [-5.39, 4.6, 4.14], [-1.63, 4.62, 4.14], [-3.52, 7.87, 4.15], [-1.64, 6.8, 4.88], [-3.5, 3.55, 4.89], [-5.39, 6.76, 4.86], [-1.63, 2.46, 5.66], [-3.51, 5.72, 5.67], [-5.44, 8.92, 5.63], [-3.46, 3.58, 7.19], [-5.41, 6.75, 7.14], [-1.61, 6.79, 7.17], [-5.52, 8.85, 7.89], [-1.6, 2.43, 7.97], [-3.51, 5.77, 7.98], [-5.38, 4.62, 8.59], [-1.63, 4.63, 8.61], [-3.44, 7.94, 8.68], [-1.63, 4.63, 12.01], [-2.97, 4.17, 12.01], [-4.04, 5.1, 12.01], [-5.38, 4.63, 12.01], [-3.24, 2.78, 12.0], [-4.58, 8.81, 12.01], [-0.82, 2.31, 12.02], [-2.16, 1.85, 12.01], [-0.02, 6.49, 12.01], [-1.36, 6.03, 12.01], [-4.84, 7.42, 12.01], [-0.56, 3.7, 12.01], [-2.43, 6.95, 12.02], [-3.77, 6.49, 12.01], [4.0, -0.78, 1.07], [2.12, 2.46, 1.07], [0.24, 5.71, 1.07], [2.12, 4.63, 1.84], [0.26, 1.38, 1.85], [3.99, 1.37, 1.87], [2.12, 0.29, 2.65], [0.25, 3.55, 2.58], [4.0, 3.55, 2.58], [0.24, 1.37, 4.14], [3.96, 1.35, 4.17], [2.12, 4.62, 4.13], [3.98, 3.52, 4.88], [2.07, 0.27, 5.0], [0.25, 3.53, 4.88], [4.01, -0.8, 5.65], [2.11, 2.46, 5.68], [0.24, 5.7, 5.65], [2.23, 0.34, 7.3], [0.27, 3.56, 7.16], [4.04, 3.53, 7.17], [0.24, 5.7, 7.94], [4.04, -0.8, 7.93], [2.16, 2.51, 7.97], [0.24, 1.56, 8.8], [4.11, 1.42, 8.6], [2.11, 4.66, 8.62], [4.0, 1.38, 12.0], [2.66, 0.92, 12.01], [1.59, 1.85, 12.02], [0.25, 1.38, 12.01], [2.39, -0.48, 12.02], [1.05, 5.56, 12.01], [4.81, -0.94, 12.01], [3.47, -1.4, 12.02], [5.61, 3.24, 12.0], [4.27, 2.78, 12.0], [0.78, 4.17, 12.01], [5.08, 0.45, 12.0], [3.2, 3.7, 12.01], [1.86, 3.24, 12.01], [4.0, 5.71, 1.06], [2.12, 8.97, 1.06], [0.24, 12.21, 1.07], [2.12, 11.13, 1.84], [0.25, 7.88, 1.84], [4.0, 7.88, 1.84], [2.12, 6.8, 2.57], [0.25, 10.05, 2.57], [4.0, 10.05, 2.57], [0.24, 7.87, 4.13], [3.99, 7.87, 4.14], [2.11, 11.14, 4.14], [3.98, 10.05, 4.86], [2.11, 6.79, 4.86], [0.24, 10.04, 4.87], [3.99, 5.69, 5.64], [2.11, 8.95, 5.64], [0.25, 12.21, 5.64], [2.11, 6.77, 7.16], [0.26, 10.05, 7.17], [3.96, 10.04, 7.14], [0.31, 12.23, 7.92], [4.0, 5.66, 7.94], [2.12, 8.96, 7.94], [0.27, 7.86, 8.6], [3.91, 7.79, 8.54], [2.12, 11.12, 8.58], [4.0, 7.88, 12.0], [2.66, 7.42, 12.0], [1.59, 8.35, 12.0], [0.25, 7.88, 12.01], [2.39, 6.02, 12.0], [1.05, 12.06, 12.0], [4.81, 5.56, 12.01], [3.47, 5.1, 12.0], [5.61, 9.74, 12.01], [4.27, 9.28, 12.0], [0.78, 10.67, 12.0], [5.07, 6.95, 12.0], [3.2, 10.2, 12.0], [1.86, 9.74, 12.0], [1.24, 0.08, 8.93]]}, "notes_on_the_results": {"doubts": ["For N as an interstitial, at the interface: its lowest form also has Co of the clean cell over 0.7 Å from any site, as when the guest pushes an atom aside or takes its place, or the other material flexes. Its routes don't pass that form, so its barriers assume equilibrium between the forms, and leaving it may take more."]}, "run_times": ["r²SCAN+rVV10 stresses of the perfect crystal, for its lattice, in the DFT code (3 atoms): 8 s on 16 vCPUs (AMD EPYC).", "search for forms and paths on the learned potential PET-MAD, 2 runs (193 atoms): 2,630 to 8,736 s each on 16 vCPUs (AMD EPYC, AMD EPYC 9755).", "r²SCAN+rVV10 relaxations of forms, paths and saddles in the DFT code, 31 runs (193 atoms): 15 to 244 s each on one H100.", "force constants on the learned potential PET-MAD, from which DFT's optimiser starts, 15 runs (193 atoms): 90 to 516 s each on 8 vCPUs (AMD EPYC, AMD EPYC 9755, Intel Xeon).", "search for forms and paths on the learned potential PET-MAD, 26 runs (193 atoms): 1,930 to 5,420 s each on 8 vCPUs (AMD EPYC, AMD EPYC 9755, Intel Xeon).", "r²SCAN+rVV10 single point, with a search for lower electronic states, in the DFT code, 11 runs (192 to 193 atoms): 36 to 62 s each on one H100.", "rev-vdW-DF2 stresses of the perfect crystal, for its lattice, in the DFT code (3 atoms): 11 s on 16 vCPUs (AMD EPYC).", "rev-vdW-DF2 single point, with a search for lower electronic states, in the DFT code, 4 runs (192 to 193 atoms): 26 s each on one H100.", "RPBE+D4 stresses of the perfect crystal, for its lattice, in the DFT code (3 atoms): 8 s on 16 vCPUs (AMD EPYC).", "RPBE+D4 single point, with a search for lower electronic states, in the DFT code, 4 runs (192 to 193 atoms): 21 to 35 s each on one H100.", "r²SCAN+rVV10 single point, with a search for lower electronic states, in the DFT code (96 atoms): 513 s on 8 vCPUs (AMD EPYC).", "rev-vdW-DF2 single point, with a search for lower electronic states, in the DFT code (96 atoms): 356 s on 8 vCPUs (AMD EPYC 9755).", "RPBE+D4 single point, with a search for lower electronic states, in the DFT code (96 atoms): 240 s on 8 vCPUs (AMD EPYC 9755)."]}